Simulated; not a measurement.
{"formula": "Cs3Pb2US6", "space_group": "C2/m", "property": "effective masses", "method": {"name": "r²SCAN+rVV10 without spin–orbit coupling or phonons, as the bare bands' conductivity masses, averaged over each edge's carriers at 300 K", "program": "The DFT code and BoltzTraP2 26.3.1"}, "notes": ["A carrier's mass is the harmonic mean over directions.", "The distance to the next band is the least at one k-point, among the states within 0.1 eV of the edge.", "A density-of-states mass is that of one band with both spins which would hold as many carriers.", "The moments are held in their order, which a real crystal may have lost at 300 K. Another order, even of nearly the same energy, can halve or double a heavy mass.", "Values are capped at 50 mₑ. A heavier mass is only rough, and the interpolation's noise can make it far too light.", "In reality an actinide's 5f bands are much changed by spin–orbit coupling and by correlation, which are left out, so the figures for any edge that is made of them are only a rough guide.", "Coordinates of k are in the reciprocal axes of the conventional cell.", "The remaining notes are on the crystal's structure and ground state.", "A partly filled 5f shell has several states in r²SCAN, and a calculation can end in one that is up to 0.1 eV per atom above the lowest, with another gap and another ranking of the magnetic orders.", "The ground state's moments on uranium are the spins alone, without the orbital moments that spin–orbit coupling brings. The real moments on uranium, and their order, may be quite different, or they may vanish.", "r²SCAN puts the filled 5f levels of uranium too high and the empty ones too low, so the real gap may be much wider than r²SCAN's.", "With spin–orbit coupling a gap in r²SCAN+rVV10 is usually too narrow, so it needn't be nearer the real one than the gap without.", "r²SCAN+rVV10 can choose the wrong magnetic order, or give one to a crystal that really has none."], "caution": "Some of these results are doubtful; see the notes after them.", "values": {"electron_mass_mₑ": 5.1, "electron_masses_by_direction_mₑ": {"at 10° from [10−1]": 3.4, "at 17° from [101]": 5.9, "along b": 8.2}, "electron_density_of_states_mass_mₑ": 2.7, "effective_density_of_conduction_states_at_300_K_per_cm3": 1.1e+20, "conduction_bottom_at": "zone-boundary point k = (0, 0, 0.5)", "distance_to_the_next_conduction_band_of_its_spin_eV": 0.01, "distance_to_the_conduction_bottom_of_the_other_spin_eV": 0.27, "hole_mass_mₑ": "over 50", "hole_masses_by_direction_mₑ": {"at 7° from the normal to the bc plane": "over 50", "along b": "over 50", "at 7° from c": "over 50"}, "hole_density_of_states_mass_mₑ": 21, "effective_density_of_valence_states_at_300_K_per_cm3": 2.5e+21, "valence_top_at": "zone-boundary point k = (0, 1, 0)", "distance_to_the_next_valence_band_of_its_spin_eV": 0.11, "distance_to_the_valence_top_of_the_other_spin_eV": 0.14}, "structure": {"cell": {"a": 7.366, "b": 12.687, "c": 8.241, "beta": 106.97}, "sites": [["Cs", "2a", 0, 0, 0], ["Cs", "4g", 0, 0.3207, 0], ["Pb", "4h", 0, 0.1653, 0.5], ["U", "2d", 0, 0.5, 0.5], ["S", "4i", 0.2665, 0, 0.6925], ["S", "8j", 0.2112, 0.35, 0.6857]], "relaxed_in": "r²SCAN+rVV10", "starting_structure": "a calculated one from the Alexandria database"}, "ground_state": {"method": "r²SCAN+rVV10", "program": "dft", "energy_above_hull_meV_per_atom": 0, "magnetic_order": "ferromagnetic", "kind_of_order_is_decided_in_this_method": false}, "notes_on_the_results": {"notes": ["The valence band comes within 0.02 eV of its top at the zone-boundary point k = (0, 0, 0.5) too.", "Holes, whose edge lies at the zone-boundary point k = (0, 1, 0): 1600 mₑ at 7° from the normal to the bc plane, 2000 along b and 5200 at 7° from c, with a harmonic mean of 2300. Their band comes within 0.02 eV of that edge at the zone-boundary point k = (0, 0, 0.5), where the gap counts as direct. Their density-of-states mass, that of one band with both spins which would hold as many carriers as all their valleys do, is 21.4 mₑ. At the edge's own wavevector, the next band of its spin lies 0.37 eV lower. Among the states within 0.1 eV of the edge, that vertical distance falls to about 0.11 eV. The other spin's edge lies about 0.14 eV lower.", "The remaining notes are on the crystal's structure and ground state.", "The magnetic order is undecided, since the lowest states are too close to rank with confidence. The spins lie 7.3 Å or more apart and hardly couple, so they would be paramagnetic at all but the lowest temperatures.", "The gap depends on the order: in r²SCAN+rVV10 and on the same k-points, another state, with opposed spins and no net moment, has a gap that is 0.09 eV wider."], "on_the_method": {"known_error": "We have no test on magnets or on bands as narrow as its electrons' and holes', whose masses depend strongly on the functional, and whose real carriers often hop as small polarons."}}, "run_times": {"this_property": ["r²SCAN+rVV10 single point with band energies, 6 runs (12 atoms, 144 k-points, spin-polarised): from 21 s (bands at 1 k-point) to 81 s (bands at 196 k-points) on 16 vCPUs (Intel Xeon), summing to 4.8 min.", "BoltzTraP2, band interpolation and Boltzmann transport (12 atoms, 11 bands, 500 irreducible k-points): 7 s on 4 vCPUs (AMD EPYC).", "Together these used 77 vCPU-minutes."]}}